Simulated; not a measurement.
{"formula": "SrCu5Al7", "space_group": "Imm2", "property": "electric field gradients and quadrupole couplings", "method": {"name": "r²SCAN", "program": "dft", "known_error": "In our tests on 74 crystals, 83 quadrupole couplings of various elements lay typically 10% from the measured ones, and within 25% four times in five, though small ones can be far off."}, "notes": ["The gradients are for atoms at rest. Vzz is the tensor's principal value of largest size. A coupling is the size of eQVzz/h, for the isotope's tabulated quadrupole moment Q (Stone, IAEA, INDC(NDS)-0833, 2021). A site's number counts its element's sites in the structure's order."], "caution": "Some of these results are doubtful; see the notes after them.", "values": {"sites": {"Sr": {"Vzz_1e21_V_per_m2": -0.5, "asymmetry": 0.89, "isotope": "87Sr", "quadrupole_coupling_size_MHz": 3.7, "highest_NQR_line_MHz": 0.575}, "Cu1": {"Vzz_1e21_V_per_m2": 2.92, "asymmetry": 0.5, "Vzz_axis": "along c", "isotope": "63Cu", "quadrupole_coupling_size_MHz": 15.5, "highest_NQR_line_MHz": 8.08}, "Cu2": {"Vzz_1e21_V_per_m2": 2.24, "asymmetry": 0.75, "Vzz_axis": "at 40° to its shortest bond (to Al)", "isotope": "63Cu", "quadrupole_coupling_size_MHz": 11.9, "highest_NQR_line_MHz": 6.48}, "Al1": {"Vzz_1e21_V_per_m2": 1.63, "asymmetry": 0.8, "isotope": "27Al", "quadrupole_coupling_size_MHz": 5.79, "highest_NQR_line_MHz": 1.58}, "Al2": {"Vzz_1e21_V_per_m2": -1.31, "asymmetry": 0.84, "isotope": "27Al", "quadrupole_coupling_size_MHz": 4.64, "highest_NQR_line_MHz": 1.26}, "Al3": {"Vzz_1e21_V_per_m2": 1.53, "asymmetry": 0.12, "isotope": "27Al", "quadrupole_coupling_size_MHz": 5.42, "highest_NQR_line_MHz": 1.62}, "Al4": {"Vzz_1e21_V_per_m2": 1.83, "asymmetry": 0.17, "isotope": "27Al", "quadrupole_coupling_size_MHz": 6.49, "highest_NQR_line_MHz": 1.94}, "Al5": {"Vzz_1e21_V_per_m2": 1.67, "asymmetry": 0.56, "isotope": "27Al", "quadrupole_coupling_size_MHz": 5.93, "highest_NQR_line_MHz": 1.69}}}, "structure": {"cell": {"a": 5.106, "b": 8.818, "c": 8.751}, "sites": [["Sr", "2a", 0, 0, 0], ["Cu", "2b", 0, 0.5, 0.2714], ["Cu", "8e", 0.2487, 0.2519, 0.7516], ["Al", "2a", 0, 0, 0.3533], ["Al", "2a", 0, 0, 0.6538], ["Al", "2b", 0, 0.5, 0.7334], ["Al", "4d", 0, 0.282, 0.4967], ["Al", "4d", 0, 0.3509, 0.0119]], "relaxed_in": "r²SCAN", "starting_structure": "a calculated one from the Alexandria database"}, "ground_state": {"method": "r²SCAN", "program": "dft", "energy_above_hull_meV_per_atom": 46, "magnetic_order": "none"}, "notes_on_the_results": {"notes": ["By Löwdin's projections, Cu1's d orbitals hold 9.73 electrons, and dxy + dx²−y² − (dxz + dyz)/2 − dz² is +0.01, with z along the axis of Vzz; Cu2's d orbitals hold 9.71 electrons, and dxy + dx²−y² − (dxz + dyz)/2 − dz² is +0.03, with z along the axis of Vzz. These counts move charge from anions to cations, so they compare only between sites with like neighbours, and to about 0.03 electron. A positive imbalance makes Vzz more positive, but uneven p orbitals, which aren't counted, often outweigh it.", "At Sr, Al1, Al2, Al3, Al4 and Al5, a coarser mesh of k-points may change the gradient by up to a quarter, or by 0.04 × 10²¹ V/m² where it is small.", "Where the asymmetry is near 1, Vzz's sign and axis say little."]}, "run_times": {"this_property": ["r²SCAN single point with electric field gradients, 2 runs (13 atoms): 16 s (500 k-points) and 27 s (1,215 k-points) on 16 vCPUs (AMD EPYC).", "r²SCAN single point (13 atoms, 500 k-points): 20 s on 16 vCPUs (AMD EPYC).", "Together these used 17 vCPU-minutes."]}}